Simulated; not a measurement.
{"formula": "BiB3O6", "space_group": "P2_1/c", "property": "point defect", "of": {"defect": "Nd on Bi's site"}, "method": {"name": "HSE06 supercell at one k-point, with the atoms held where r²SCAN left them after a search in PBEsol, and corrected for its size, with the 4f electrons of Nd held in the core, as many as Nd³⁺ has", "program": "VASP 6.6.1, with our DFT code for the band gap and the permittivities, and pydefect 0.10.1 for the correction", "known_error": "This sort of defect wasn't checked systematically, but donors' levels deeper than 0.1 eV were 0.3 eV from measured ones on average, and anion vacancies' 0.5 eV; any level at which the 4f shell of Nd gains or loses an electron is missing, and so is any charge that needs one."}, "notes": ["Charges from +2 to −2 were calculated, in a supercell of 120 atoms whose images lie 8.5 Å apart. There, at one mean-value k-point, away from Γ, VASP relaxed 17 defect structures with PBEsol, and then, with r²SCAN, the best at each charge that the defect held. A relaxation stops, often at its first step in the second functional, once it is predicted to gain under 4 meV more in the first or 8 meV in the second, and that gain is counted. One that runs out of steps may have up to 50 meV left. The size correction (after Kumagai and Oba) uses a static permittivity of 11 to 26 by axis.", "An electron that might trap itself beside it wasn't sought.", "The remaining notes are on the crystal's structure and ground state.", "With spin–orbit coupling a gap in r²SCAN is usually too narrow, so it needn't be nearer the real one than the gap without."], "caution": "Some of these results are doubtful; see the notes after them.", "structure": {"cell": {"a": 4.263, "b": 11.713, "c": 7.278, "beta": 91.02}, "sites": [["Bi", "4e", 0.1609, 0.1149, 0.3695], ["B", "4e", 0.2, 0.0926, 0.8687], ["B", "4e", 0.3105, 0.6253, 0.4348], ["B", "4e", 0.319, 0.6614, 0.7941], ["O", "4e", 0.1481, 0.6266, 0.6173], ["O", "4e", 0.1929, 0.5296, 0.3215], ["O", "4e", 0.2117, 0.7223, 0.3246], ["O", "4e", 0.2288, 0.5795, 0.9389], ["O", "4e", 0.3441, 0.1581, 0.7258], ["O", "4e", 0.3559, 0.1162, 0.0411]], "relaxed_in": "r²SCAN", "starting_structure": "a calculated one from the Materials Project"}, "values": {"stable_charges": null, "transition_levels": null}, "ground_state": {"method": "r²SCAN", "program": "our DFT code", "energy_above_hull_meV_per_atom": 0, "magnetic_order": "none"}, "notes_on_the_results": {"notes": ["VASP then ran HSE06 on two of the defect's structures and on the perfect cell, with the atoms held. Those are the states that were stable in r²SCAN or might become so, and the hybrid hasn't tested any other charge. The valence-band top is the perfect cell's highest level, moved by r²SCAN's step from its k-point to the true top, and the gap of 4.9 eV is HSE06's by our DFT code. These values leave out spin–orbit coupling, which narrows the ground state's gap by 0.54 eV.", "Its levels in HSE06 aren't settled, since the study in r²SCAN, with self-interaction taken out, traps a hole on it, and the hybrid binds it less than that study does, and by under 0.6 eV if at all, on a structure from that study.", "Counting from the valence-band top, the study from r²SCAN's energies, in the same gap, has (+1/0) at 0.69 eV. That study's energy at a charge of +1 isn't plain r²SCAN's, whose self-interaction tends to spread a carrier. The trapped hole's energy is taken from its orbital, as calculated in the same structure without that carrier. Not all of that study's levels are settled.", "These further numbers aren't settled. By HSE06's own states, at +1 and 0, (+1/0) lies 0.14 eV above the valence-band top.", "Another form of this crystal is 4 meV per atom lower, so this one may be unstable to a distortion that this supercell can't hold.", "The remaining notes are on the crystal's structure and ground state.", "Without spin–orbit coupling, a wide gap in r²SCAN of an oxide of Bi is typically within about 10% of the measured edge of absorption."]}, "run_times": {"this_property": ["Our DFT code, r²SCAN single point (40 atoms, 24 k-points): 19 s on 4 vCPUs (AMD EPYC).", "Our DFT code, HSE06 single point with band energies (40 atoms, 20 k-points, bands at 4 k-points): 2.9 min on 16 vCPUs (AMD EPYC).", "Our DFT code, r²SCAN single point with band energies (40 atoms, 56 k-points, bands at 4 k-points): 15 s on 16 vCPUs (AMD EPYC).", "Our DFT code, r²SCAN DFPT Γ-point phonons, permittivity and Born charges with their ground state (40 atoms, 24 k-points, further k-points of its own for the field's response): 87 s on 16 vCPUs (AMD EPYC).", "pydefect, finite-size charge corrections, 22 runs: 2 to 15 s each on 4 vCPUs, summing to 1.7 min.", "Its runs, timed or not, include those on the perfect crystal, and the semilocal search for the defect's structures."]}}